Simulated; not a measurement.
{"formula": "BaMnSe2", "space_group": "P2_1/c", "property": "effective masses", "method": {"name": "r²SCAN+rVV10 without spin–orbit coupling or phonons, as the bare bands' conductivity masses, averaged over each edge's carriers at 300 K", "program": "The DFT code and BoltzTraP2 26.3.1", "known_error": "We have no test on magnets, whose masses depend strongly on the functional."}, "notes": ["A carrier's mass is the harmonic mean over directions.", "The distance to the next band is the least at one k-point, among the states within 0.1 eV of the edge.", "The moments are held in their order, which a real crystal may have lost at 300 K. Another order, even of nearly the same energy, can halve or double a heavy mass.", "Coordinates of k are in the reciprocal axes of the conventional cell.", "The remaining notes are on the crystal's structure and ground state.", "Without a U, the gap in r²SCAN+rVV10 of a compound with moments on an open d shell can be several times too narrow.", "r²SCAN+rVV10 can choose the wrong magnetic order, or give one to a crystal that really has none."], "caution": "Some of these results are doubtful; see the notes after them.", "structure": {"cell": {"a": 7.527, "b": 8.22, "c": 7.559, "beta": 98.24}, "sites": [["Ba", "4e", 0.1866, 0.0783, 0.3025], ["Mn", "4e", 0.338, 0.674, 0.2777], ["Se", "4e", 0.125, 0.7287, 0.5037], ["Se", "4e", 0.4177, 0.1122, 0.7152]], "relaxed_in": "r²SCAN+rVV10", "starting_structure": "a calculated one from the Alexandria database"}, "values": {"electron_mass_mₑ": 1.7, "electron_masses_by_direction_mₑ": {"along b": 1.2, "at 14° from c": 1.7, "at 14° from the normal to the bc plane": 2.6}, "electron_density_of_states_mass_mₑ": 1.8, "effective_density_of_conduction_states_at_300_K_per_cm3": 6.3e+19, "conduction_bottom_at": "zone-boundary point k = (0.5, 0.5, 0)", "distance_to_the_next_conduction_band_of_its_spin_eV": 0.16, "hole_mass_mₑ": 1.1, "hole_masses_by_direction_mₑ": {"at 3° from c": 0.47, "at 3° from the normal to the bc plane": 3.7, "along b": 4.2}, "hole_density_of_states_mass_mₑ": 2.9, "effective_density_of_valence_states_at_300_K_per_cm3": 1.2e+20, "valence_top_at": "near k = (0.13, 0.31, 0.02)", "distance_to_the_next_valence_band_of_its_spin_eV": 0.04}, "ground_state": {"method": "r²SCAN+rVV10", "program": "dft", "energy_above_hull_meV_per_atom": 41, "magnetic_order": "antiferromagnetic"}, "notes_on_the_results": {"notes": ["HSE06 puts the valence top at Γ, so the holes' masses may differ from these."]}, "run_times": {"this_property": ["r²SCAN+rVV10 single point with band energies, 6 runs (16 atoms, 90 k-points, spin-polarised): from 33 s (bands at 1 k-point) to 2.1 min (bands at 320 k-points) on 16 vCPUs, summing to 7.6 min.", "BoltzTraP2, band interpolation and Boltzmann transport (16 atoms, 12 bands, 564 irreducible k-points): 9 s on 4 vCPUs (AMD EPYC).", "Together these used 2.0 vCPU-hours."]}}